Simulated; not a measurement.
{"material": "amorphous SiO₂/largely crystalline HfO₂ with an oxide layer of Ra, at 3.6×10¹⁴ cations/cm²", "family": "thinner and thicker dipole layers between amorphous silica and largely crystalline hafnia", "design": {"dopant": "Ra", "codopant": null, "share": 50, "cations": 4}, "added_cations_1e14_per_cm2": {"Ra": 3.63}, "method": "Learned potentials made this structure. NEP89 quenched the two films, and PET-MAD relaxed them, and then, with every mass set to 25 u, melted the middle of the stack at 5000 K, held it at 3200 K for 4.5 ps, cooled it to 1400 K in 9 ps and then to 100 K, and relaxed it. r²SCAN at 500 eV (PAW, Γ point, dipole correction) then relaxed it for up to 12 steps, towards 0.12 eV/Å. Atoms tagged 0 stayed where the potentials put them, and those tagged 2 moved as one body. The undoped stacks' and crystalline oxides' values were calculated beforehand in the DFT code, with the same PAW files. A threshold shift is the vacuum step of a blank, which is the same stack with a layer of HfO₂, less this stack's. The blank's layer has as many cations as this one. What HSE06 adds to the blank is taken from a blank with eight. No cell was tested for whether bonds still join the silica to the hafnia.", "check_against_measurements": "At this dose the method failed its check. With La, Al and Y, mean shifts from the blank were 0.165 V off, where predicting no shift gives 0.166, though the three came out in the measured order. From the stack with no layer, which wasn't the check's zero, they were 0.05 V off. The measured values were interpolated or scaled from other doses, and the other elements and quantities are unchecked at this one. No measured shift was compared for Ra.", "limits": "There is no silicon channel, gate metal or fixed charge, and the layer was put at the interface by hand. The potentials have no explicit long-range electrostatics. PET-MAD's energies favour large dipoles more than r²SCAN's do, so it probably exaggerates differences between layers. The slab's free faces can set its gap. The melt's height is fixed by an assumed volume for each oxide, which the added thickness mostly repeats.", "note": "This is one small glass. Its step scatters from glass to glass by 0.6 to 1.2 V, depending on the layer, so only the mean of many is a prediction. A state's shares are as the DFT code divides it among the atoms, and another division would give other shares.", "zero_of_the_shifts": "The blank only adds HfO₂ to HfO₂, which should shift nothing, yet its vacuum step lies 0.21 ± 0.05 V from that of the stack with no layer, for an unknown cause. So the zero of these shifts is unsure by about that much, and those from the blank were mostly more negative than the measured ones.", "threshold_shift_of_all_cells_V": {"mean": -0.875, "standard_error": 0.082, "cells": 128, "mean_from_the_stack_with_no_layer": -0.662}, "r2SCAN": {"vacuum_step_hafnia_less_silica_eV": -1.905, "slab_gap_eV": 3.854, "highest_filled_state_shares": {"Si": 0.02, "O": 0.95, "Hf": 0.01, "Ra": 0.01}, "lowest_empty_state_shares": {"Si": 0.0, "O": 0.38, "Hf": 0.61, "Ra": 0.0}, "threshold_shift_V": 0.081, "largest_force_left_eV_per_angstrom": 0.068, "dopants": {"Ra": {"effective_coordination_number": 5.97, "oxygen_bond_angstrom": 2.817, "share_of_its_oxygens_on_Si": 0.14, "share_of_its_oxygens_on_Hf": 0.95}}, "Si_O_Si_bridges": 44, "oxygens_on_one_Si": 8, "O_O_bonds": 0}, "structure_from_the_learned_potentials": {"cell_angstrom": [10.5, 10.5, 29.0], "elements": "Si O Si O O O O O O Si O O Si O O O Si O O O Si O O O Si O O O O O Si O Si Si Si Si Si Si O O O O O Si Si O O O Si O O Si O Si Si O O Si O Si O O O O Si O O O O O Si O O Hf O O O O O O O O Hf Hf O Hf O O Hf O O O O O O O O O Hf Hf Hf Hf Hf Hf Hf O Hf O O O O O Hf Hf Hf Hf O O O Hf O O O Hf O O O Hf O O O O O Hf Hf O O O O Hf O Hf O O Ra O Ra Ra Ra O O O", "tags": "00101001100001000111111100000101000011100011011011010110011001000110111021122122111211212121211222121211122111121121221122221122221212211212122111111111", "positions_angstrom": [[4.132, 8.754, 6.198], [2.688, 8.373, 5.496], [9.867, 0.81, 13.767], [7.721, 10.191, 6.559], [9.797, 10.171, 12.634], [3.812, 10.216, 6.806], [1.936, 1.716, 6.316], [3.855, 3.08, 10.376], [5.638, 9.422, 10.626], [5.612, 3.394, 6.91], [0.353, 2.418, 8.406], [10.269, 0.332, 6.912], [8.254, 7.881, 8.733], [9.547, 2.885, 10.59], [8.756, 3.938, 8.168], [3.432, 5.638, 8.616], [9.342, 2.672, 8.999], [1.506, 1.877, 10.83], [2.824, 4.409, 15.397], [6.008, 1.516, 10.195], [4.657, 8.208, 11.03], [6.298, 4.031, 10.875], [6.08, 0.586, 12.621], [1.432, 6.282, 10.229], [0.407, 1.832, 6.868], [3.043, 1.366, 8.585], [9.001, 9.326, 8.716], [4.945, 4.82, 6.486], [0.233, 7.231, 5.817], [1.014, 4.224, 11.867], [9.237, 6.753, 6.256], [3.52, 7.919, 9.952], [8.638, 3.799, 6.541], [2.546, 6.866, 9.241], [3.883, 5.871, 7.061], [1.753, 7.31, 6.343], [1.101, 5.823, 11.74], [6.874, 1.519, 13.693], [3.752, 0.617, 11.104], [9.83, 2.774, 6.04], [2.514, 5.866, 6.166], [5.71, 3.415, 8.514], [0.259, 0.536, 15.071], [2.692, 7.887, 13.217], [7.04, 8.724, 6.34], [3.834, 6.976, 18.331], [2.462, 6.303, 12.641], [8.46, 1.379, 8.521], [5.437, 3.026, 10.004], [10.448, 2.168, 13.01], [4.424, 7.41, 7.086], [7.229, 6.982, 11.612], [5.634, 8.903, 5.536], [6.55, 4.284, 12.436], [0.363, 2.768, 11.564], [9.16, 6.843, 7.879], [8.917, 5.226, 5.828], [2.968, 1.721, 10.179], [7.984, 7.244, 10.192], [3.354, 1.25, 7.017], [6.888, 8.104, 7.861], [7.519, 5.581, 12.414], [7.098, 3.296, 6.244], [4.581, 2.198, 6.505], [8.854, 0.055, 7.671], [1.305, 8.602, 13.417], [5.073, 10.25, 17.579], [1.863, 7.658, 7.963], [7.675, 8.111, 12.661], [5.613, 6.946, 11.334], [5.374, 0.416, 11.176], [8.114, 7.74, 5.593], [9.146, 1.59, 23.45], [6.147, 1.486, 16.914], [10.431, 5.331, 19.348], [6.337, 1.588, 23.5], [9.147, 5.093, 23.448], [10.395, 7.804, 18.595], [1.407, 3.339, 21.688], [3.902, 8.589, 23.451], [7.046, 6.952, 18.248], [2.456, 5.113, 19.95], [3.586, 5.17, 17.268], [10.441, 10.337, 23.077], [10.092, 2.633, 18.595], [4.153, 2.919, 19.286], [3.897, 1.595, 23.446], [5.192, 1.233, 19.542], [7.774, 1.59, 21.977], [8.283, 0.958, 14.24], [3.938, 6.838, 21.491], [10.318, 6.575, 12.277], [9.153, 8.591, 23.45], [4.578, 2.641, 17.313], [4.981, 5.806, 15.932], [3.894, 5.093, 23.452], [6.336, 5.088, 23.501], [3.932, 3.346, 21.491], [3.92, 5.521, 14.301], [5.191, 6.839, 23.077], [8.804, 6.835, 19.334], [2.526, 5.091, 21.975], [8.287, 3.238, 19.139], [1.659, 6.831, 19.128], [5.425, 6.767, 19.447], [6.657, 3.34, 21.687], [10.444, 6.84, 23.072], [2.421, 3.517, 18.037], [8.008, 8.685, 19.904], [7.817, 1.458, 19.895], [2.497, 1.708, 19.865], [9.183, 3.338, 21.493], [1.052, 3.65, 19.452], [3.598, 10.185, 19.061], [7.774, 5.09, 21.976], [6.639, 10.194, 19.291], [9.186, 10.338, 21.493], [1.087, 5.09, 23.498], [2.357, 8.651, 19.84], [9.654, 8.274, 13.136], [1.087, 1.588, 23.504], [6.343, 8.591, 23.502], [6.66, 10.339, 21.685], [5.186, 3.34, 23.075], [7.342, 2.974, 17.512], [1.797, 6.155, 17.293], [6.662, 6.841, 21.69], [5.194, 10.338, 23.075], [1.41, 10.34, 21.688], [3.937, 10.336, 21.494], [9.293, 8.09, 15.014], [9.187, 6.841, 21.49], [7.579, 0.044, 17.589], [2.529, 8.591, 21.977], [2.523, 1.59, 21.978], [5.226, 8.783, 19.694], [7.775, 5.086, 19.887], [1.413, 6.841, 21.683], [4.935, 4.765, 18.969], [10.437, 3.338, 23.077], [5.876, 1.491, 14.975], [7.778, 8.59, 21.978], [1.093, 8.588, 23.5], [2.235, 10.425, 17.674], [1.129, 8.513, 16.073], [3.396, 7.508, 14.627], [6.722, 8.157, 15.715], [10.261, 10.471, 19.012], [2.434, 1.838, 15.664], [5.151, 4.526, 13.184], [7.221, 2.99, 13.124], [3.854, 8.62, 12.38]]}, "structure_after_r2SCAN": {"cell_angstrom": [10.5, 10.5, 29.0], "elements": "Si O Si O O O O O O Si O O Si O O O Si O O O Si O O O Si O O O O O Si O Si Si Si Si Si Si O O O O O Si Si O O O Si O O Si O Si Si O O Si O Si O O O O Si O O O O O Si O O Hf O O O O O O O O Hf Hf O Hf O O Hf O O O O O O O O O Hf Hf Hf Hf Hf Hf Hf O Hf O O O O O Hf Hf Hf Hf O O O Hf O O O Hf O O O Hf O O O O O Hf Hf O O O O Hf O Hf O O Ra O Ra Ra Ra O O O", "tags": "00101001100001000111111100000101000011100011011011010110011001000110111021122122111211212121211222121211122111121121221122221122221212211212122111111111", "positions_angstrom": [[4.132, 8.754, 6.198], [2.688, 8.373, 5.496], [9.841, 0.961, 13.811], [7.721, 10.191, 6.559], [9.792, 10.268, 12.734], [3.812, 10.216, 6.806], [1.936, 1.716, 6.316], [3.753, 3.182, 10.292], [5.565, 9.586, 10.706], [5.612, 3.394, 6.91], [0.353, 2.418, 8.406], [10.269, 0.332, 6.912], [8.254, 7.881, 8.733], [9.512, 2.942, 10.577], [8.756, 3.938, 8.168], [3.432, 5.638, 8.616], [9.342, 2.672, 8.999], [1.446, 1.962, 10.818], [2.867, 4.738, 15.695], [5.978, 1.699, 10.392], [4.616, 8.314, 11.028], [6.039, 4.263, 10.933], [5.912, 0.711, 12.81], [1.476, 6.369, 10.312], [0.407, 1.832, 6.868], [3.043, 1.366, 8.585], [9.001, 9.326, 8.716], [4.945, 4.82, 6.486], [0.233, 7.231, 5.817], [0.978, 4.316, 11.864], [9.237, 6.753, 6.256], [3.59, 7.927, 9.868], [8.638, 3.799, 6.541], [2.546, 6.866, 9.241], [3.883, 5.871, 7.061], [1.753, 7.31, 6.343], [1.1, 5.916, 11.823], [6.806, 1.673, 13.795], [3.685, 0.772, 11.174], [9.83, 2.774, 6.04], [2.514, 5.866, 6.166], [5.71, 3.415, 8.514], [0.243, 0.767, 15.121], [2.643, 7.984, 13.276], [7.04, 8.724, 6.34], [3.841, 7.336, 18.647], [2.422, 6.375, 12.787], [8.46, 1.379, 8.521], [5.353, 3.157, 10.027], [10.376, 2.299, 13.004], [4.424, 7.41, 7.086], [7.242, 7.089, 11.639], [5.634, 8.903, 5.536], [6.471, 4.455, 12.47], [0.319, 2.864, 11.566], [9.16, 6.843, 7.879], [8.917, 5.226, 5.828], [2.908, 1.8, 10.164], [7.977, 7.291, 10.199], [3.354, 1.25, 7.017], [6.888, 8.104, 7.861], [7.545, 5.655, 12.367], [7.098, 3.296, 6.244], [4.581, 2.198, 6.505], [8.854, 0.055, 7.671], [1.257, 8.67, 13.55], [5.157, 10.598, 17.947], [1.863, 7.658, 7.963], [7.706, 8.203, 12.683], [5.621, 7.112, 11.401], [5.3, 0.562, 11.307], [8.114, 7.74, 5.593], [9.132, 1.957, 23.789], [6.195, 1.792, 17.131], [10.454, 5.721, 19.68], [6.323, 1.955, 23.839], [9.132, 5.46, 23.786], [10.366, 8.166, 18.861], [1.393, 3.706, 22.027], [3.888, 8.956, 23.79], [7.04, 7.32, 18.588], [2.435, 5.501, 20.286], [3.579, 5.545, 17.542], [10.427, 10.704, 23.415], [10.086, 3.021, 18.946], [4.153, 3.244, 19.549], [3.883, 1.962, 23.785], [5.155, 1.563, 19.927], [7.76, 1.957, 22.316], [8.247, 1.123, 14.254], [3.924, 7.205, 21.83], [10.312, 6.682, 12.33], [9.138, 8.958, 23.789], [4.581, 2.863, 17.614], [4.993, 6.168, 16.208], [3.88, 5.46, 23.79], [6.322, 5.455, 23.84], [3.918, 3.713, 21.83], [3.99, 5.787, 14.566], [5.177, 7.206, 23.416], [8.8, 7.209, 19.661], [2.511, 5.458, 22.314], [8.262, 3.583, 19.438], [1.628, 7.203, 19.408], [5.408, 7.121, 19.768], [6.643, 3.707, 22.026], [10.43, 7.206, 23.411], [2.435, 3.895, 18.346], [8.007, 9.051, 20.244], [7.791, 1.833, 20.226], [2.454, 2.1, 20.2], [9.169, 3.705, 21.832], [1.074, 4.009, 19.776], [3.616, 10.51, 19.389], [7.76, 5.457, 22.315], [6.65, 10.564, 19.584], [9.172, 10.705, 21.832], [1.073, 5.457, 23.837], [2.342, 9.004, 20.187], [9.653, 8.371, 13.246], [1.072, 1.955, 23.843], [6.329, 8.958, 23.841], [6.646, 10.706, 22.024], [5.172, 3.707, 23.413], [7.324, 3.305, 17.808], [1.811, 6.537, 17.576], [6.648, 7.208, 22.029], [5.18, 10.705, 23.414], [1.396, 10.707, 22.027], [3.922, 10.703, 21.833], [9.273, 8.255, 15.123], [9.172, 7.208, 21.829], [7.624, 0.424, 17.89], [2.515, 8.958, 22.316], [2.509, 1.957, 22.316], [5.238, 9.128, 20.047], [7.781, 5.434, 20.221], [1.399, 7.208, 22.022], [4.925, 5.097, 19.253], [10.423, 3.705, 23.416], [5.94, 1.725, 15.179], [7.764, 8.957, 22.317], [1.079, 8.955, 23.839], [2.292, 10.738, 17.996], [1.105, 8.844, 16.216], [3.446, 7.751, 14.668], [6.798, 8.434, 16.003], [10.328, 10.814, 19.386], [2.296, 2.177, 16.025], [5.209, 4.83, 13.394], [7.085, 3.098, 13.09], [3.684, 8.709, 12.295]]}, "run_times": ["melt and quench of 2 cells with the learned potential PET-MAD, 64 runs (152 atoms): 1,861 to 4,522 s each on 4 vCPUs (AMD EPYC, Intel Xeon).", "r²SCAN relaxation, 128 runs (152 atoms): 225 to 1,373 s each on 16 vCPUs (AMD EPYC, Intel Xeon).", "HSE06 single point, 4 runs (152 atoms): 377 to 443 s each on 16 vCPUs (AMD EPYC)."]}